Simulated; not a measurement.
{"property": "hyperfine couplings of a paramagnetic defect, as ESR and ENDOR would see them", "host": "silicon", "formula": "Si", "defect": "Rh on a site of Si", "symbol": "Rh_Si", "charge": 0, "spin_S": "1/2", "method": "Every coupling is calculated by DFT, and not measured, in the plane-wave PAW program VASP 6.6.1 (a patched build), with the tensors as in Szász, Hornos, Marsman and Gali (Phys. Rev. B 88, 075202). Each is under its method's name: the screened hybrid HSE06; DD-PBE0, an unscreened hybrid with a share of 1/ε∞ = 0.089 of exact exchange (with ε∞ from HSE06 in our DFT code); the meta-GGA r²SCAN; or the GGA PBEsol. With less exact exchange a trapped carrier tends to spread further. The cell has 216 sites, on r²SCAN's lattice from our DFT code, with the Γ point alone, a cutoff of 400 eV and the PAW files Rh_sv_GW and Si_GW. The starting structure and the spin came from an earlier search over sites, shapes and spins, in r²SCAN and HSE06 in our DFT code. That state was first relaxed more tightly in HSE06 in that program. HSE06 relaxed it at that spin, aiming at forces under 0.05 eV/Å. Each method was then made self-consistent at that one structure and spin, from HSE06's orbitals. To show the one k-point's error, which is probably smaller in the hybrids, PBEsol was also run on a 2×2×2 Monkhorst–Pack mesh. The contact term includes VASP's perturbative term for the core's polarisation at Rh, which VASP finds with a GGA's potential in every method. It leaves out the frozen core's polarisation at Si. The calculation is scalar-relativistic, with no spin–orbit coupling, and so has no g shift and no orbital term. It has no vibrations either. Nuclear spins, moments and abundances are from EasySpin's table, after Stone (IAEA INDC(NDS)-0658 and 0650).", "lab_check": "For transition-metal guests' own nuclei, the method missed its check against 28 measured couplings: HSE06's median error in a coupling's size was 39%, with 8 within 30%. DD-PBE0's was 39%, r²SCAN's 51% and PBEsol's 48%. Even the 16 d³ and d⁵ ions of V to Fe, which have little orbital moment, were all too small in size in HSE06, by 30 to 57%. The 5 d⁷ and d⁸ ions of Co, Ni and Cu, whose orbital term is left out, were all too large, by 15 to 216%. For nuclei other than transition-metal guests' own, the method passed its check against 73 measured couplings of 45 centres: HSE06's median error in a coupling's size was 7%, with 65 within 30%. DD-PBE0's was 7%, r²SCAN's 10% and PBEsol's 19%. HSE06's median error in 16 measured quadrupole couplings' sizes was 8%, and 58 of 71 centres had the point group of their source's model. Signs weren't checked, and many of the measured values were read from abstracts or from others' tables. Another 8 measured centres have no finished calculation.", "known_error": "In tests in HSE06 on a few centres, the largest coupling of the atom with the most spin changed by up to 7% in a cell twice as large (5 centres, in SiC, AlN, Si₃N₄ and HfO₂), by up to 3% with a higher cutoff and finer grids (9 centres), and by under 1% when relaxed further (10). In the first two of those tests, weaker couplings changed by up to 11% and 6%. All of those were at the Γ point. For five more centres in smaller cells of InGaZnO₄, In₂O₃ and ZnO, three of them at a mean-value point, the higher cutoff and finer grids changed none by over 4%. In narrower gaps the spin reaches further, and the errors are larger: for Se⁺ in Si, in PBEsol, 512 sites on a mesh changed the nearest Si's coupling by about 20%, and a weaker one by over a factor of two. Each PAW file was tested on a few small radicals or free ions, against all-electron X2C in PySCF in the same functional, with the coupling's operator by our own code. Each isotope below has VASP's error in a for the worst test with s-like spin, and for the worst with pure p or d spin, whose a comes from polarisation alone, where there was such a test. Those errors are percentages of the all-electron HSE06 value, and a positive one lies on the side away from zero. With p or d spin, much of r²SCAN's and PBEsol's difference from HSE06 in a is this error in the core's treatment, so b and the atoms' spins compare the functionals more fairly. The field gradients weren't tested in that way. Quadrupole couplings of B, Zn, Ga, Ge and In may be somewhat off. Searching 47 defects again, with three times the random moves, found a state that was over 0.1 eV lower at 5 of their 154 stable charges (3%), all in oxides.", "definitions": "Couplings are for H = S·A·I, with the state's whole spin S, and include the sign of the isotope's magnetic moment. The isotropic part a is the contact term. The axial part b is half of the dipolar principal value of largest size, so an axial tensor has a + 2b along its axis and a − b across it. At g = 2, 28.0 MHz splits a line by 1 mT. Vzz is the electric field gradient's principal value of largest size, and η is |Vxx − Vyy|/|Vzz|. In the methods other than HSE06, b and Vzz are from the principal values whose axes lie nearest to HSE06's. An atom's spin is the net spin, in electrons, of all the space that is nearer to it than to any other atom, so a vacancy's is shared among its neighbours. The parts by angular momentum are those within its PAW sphere, which misses much of a diffuse orbital and can take in some of a neighbour's. Places are in Å from the defect's middle. They and the axes are in the Cartesian frame of the primitive cell below. A small v is a vacancy.", "notes": ["Spin lies in the d shell of Rh. Except in high-spin d⁵ and octahedral d³, the missing orbital term can change its couplings by up to a factor of three, or even their sign.", "The energy changes little in HSE06 as the spin is shared otherwise among its atoms, so a real centre may share it otherwise, or show an average."], "structure_in_HSE06": {"in_words": "One Rh lies on a 4-fold site of Si, with 4 Si at 2.30 to 2.32 Å.", "atoms_as_element_x_y_z_spin": ["Rh 0.00 0.00 0.00 0.22", "Si -1.44 -1.27 -1.27 0.02", "Si -1.44 1.28 1.28 0.02", "Si 1.14 -1.42 1.43 0.16", "Si 1.14 1.43 -1.42 0.16"]}, "spin_on_all_atoms_by_element": {"HSE06": {"Rh": 0.22, "Si": 0.78}, "DD-PBE0": {"Rh": 0.21, "Si": 0.79}, "r²SCAN": {"Rh": 0.21, "Si": 0.79}, "PBEsol": {"Rh": 0.17, "Si": 0.83}, "PBEsol on the mesh": {"Rh": 0.2, "Si": 0.8}}, "isotopes": {"¹⁰³Rh": {"I": "1/2", "γ/2π_MHz/T": -1.348, "natural_abundance_percent": 100.0, "tests_on_radicals": {"with pure d spin": {"all_electron_a_in_HSE06_MHz": 95.3, "VASP's_error_percent": {"HSE06": 2, "r²SCAN": 7, "PBEsol": 1}}}}, "²⁹Si": {"I": "1/2", "γ/2π_MHz/T": -8.465, "natural_abundance_percent": 4.6832, "tests_on_radicals": {"with s-like spin": {"all_electron_a_in_HSE06_MHz": -416, "VASP's_error_percent": {"HSE06": 1, "r²SCAN": -5, "PBEsol": 2}}, "with pure p spin": {"all_electron_a_in_HSE06_MHz": -145, "VASP's_error_percent": {"HSE06": 3, "r²SCAN": -15, "PBEsol": 8}}, "VASP's_error_in_b_in_HSE06_percent": -1}}}, "about_the_shells": "No symmetry was imposed on the runs. The approximate point group has those of the crystal's operations that keep the nearby atoms within 0.07 Å (0.2 Å in a flexible network, if its bonds match), and the main spins and their couplings within 15%, in HSE06 or on a mesh if one was run. Spins and tensors are averaged over it, since the supercell and its k-point often have less symmetry than the defect. Where they split like nuclei by more than that, the group found is too low. A shell is the nuclei of one element that lie about as far from the defect's middle and whose principal values match within about 5% of the largest, by symmetry or by chance. Its values are their mean, and its place, neighbours and axis are those of one of them. Only the defect's own atoms, those with the most spin and the most strongly coupled are given, and none that lies nearly as close to the defect's image in the next cell. The values are for one frozen structure, whose spin can be gathered on fewer atoms than ESR finds. A real centre that hops or tunnels between like distortions shows their average, and one on another of the host's sites may differ.", "approximate_point_group": "C2v", "shells": [{"nucleus": "¹⁰³Rh", "count": 1, "role": "the defect's own and the one with the most spin in HSE06", "place_Å": "0.00 0.00 0.00", "neighbours": "4 Si at 2.30 to 2.32 Å", "spin_on_each_atom": {"HSE06": 0.224, "DD-PBE0": 0.209, "r²SCAN": 0.211, "PBEsol": 0.172, "PBEsol on the mesh": 0.195}, "spin_in_its_sphere_in_HSE06": {"s": -0.001, "p": 0.05, "d": 0.082}, "isotropic_a_MHz": {"HSE06": 7.38, "DD-PBE0": 5.96, "r²SCAN": 8.77, "PBEsol": 1.92, "PBEsol on the mesh": 2.75}, "core's_part_of_a_in_HSE06_MHz": 2.31, "axial_b_MHz": {"HSE06": -16.0, "DD-PBE0": -14.4, "r²SCAN": -14.8, "PBEsol": -12.2, "PBEsol on the mesh": -12.5}, "principal_values_in_HSE06_MHz": [29.7, -24.5, 17.0], "axis_of_b_in_HSE06": "0.00 -0.71 0.71"}, {"nucleus": "²⁹Si", "count": 2, "place_Å": "1.14 -1.42 1.43", "from_the_nearest_atom_with_the_most_spin_Å": 2.32, "neighbours": "1 Rh at 2.32 Å and 3 Si at 2.32 to 2.37 Å", "spin_on_each_atom": {"HSE06": 0.162, "DD-PBE0": 0.149, "r²SCAN": 0.154, "PBEsol": 0.128, "PBEsol on the mesh": 0.128}, "spin_in_its_sphere_in_HSE06": {"s": 0.009, "p": 0.054, "d": 0.002}, "isotropic_a_MHz": {"HSE06": -72.0, "r²SCAN": -65.2, "PBEsol": -40.8, "PBEsol on the mesh": -56.1}, "axial_b_MHz": {"HSE06": -17.9, "DD-PBE0": -16.6, "r²SCAN": -17.0, "PBEsol": -14.5, "PBEsol on the mesh": -13.7}, "principal_values_in_HSE06_MHz": [-108, -55.1, -53.0], "axis_of_b_in_HSE06": "-0.57 0.58 -0.58"}, {"nucleus": "²⁹Si", "count": 2, "place_Å": "1.21 -4.12 4.13", "from_the_nearest_atom_with_the_most_spin_Å": 5.95, "neighbours": "4 Si at 2.34 to 2.36 Å", "spin_on_each_atom": {"HSE06": 0.032, "DD-PBE0": 0.032, "r²SCAN": 0.033, "PBEsol": 0.032, "PBEsol on the mesh": 0.032}, "spin_in_its_sphere_in_HSE06": {"s": 0.003, "p": 0.012, "d": 0.001}, "isotropic_a_MHz": {"HSE06": -23.8, "DD-PBE0": -23.9, "r²SCAN": -28.5, "PBEsol": -28.4, "PBEsol on the mesh": -29.2}, "axial_b_MHz": {"HSE06": -4.14, "DD-PBE0": -4.18, "r²SCAN": -4.29, "PBEsol": -4.05, "PBEsol on the mesh": -3.58}, "principal_values_in_HSE06_MHz": [-32.1, -20.0, -19.4], "axis_of_b_in_HSE06": "0.51 -0.61 0.61"}, {"nucleus": "²⁹Si", "count": 4, "place_Å": "-2.84 -2.69 0.02", "from_the_nearest_atom_with_the_most_spin_Å": 3.92, "neighbours": "4 Si at 2.35 to 2.37 Å", "spin_on_each_atom": {"HSE06": 0.023, "DD-PBE0": 0.023, "r²SCAN": 0.024, "PBEsol": 0.023, "PBEsol on the mesh": 0.023}, "spin_in_its_sphere_in_HSE06": {"s": 0.003, "p": 0.009}, "isotropic_a_MHz": {"HSE06": -22.1, "DD-PBE0": -21.4, "r²SCAN": -24.8, "PBEsol": -19.6, "PBEsol on the mesh": -23.2}, "axial_b_MHz": {"HSE06": -3.05, "DD-PBE0": -2.98, "r²SCAN": -3.14, "PBEsol": -2.7, "PBEsol on the mesh": -2.75}, "principal_values_in_HSE06_MHz": [-28.2, -19.2, -18.9], "axis_of_b_in_HSE06": "-0.55 -0.53 0.64"}, {"nucleus": "²⁹Si", "count": 2, "place_Å": "-0.17 -2.78 2.79", "from_the_nearest_atom_with_the_most_spin_Å": 3.94, "neighbours": "4 Si at 2.32 to 2.35 Å", "spin_on_each_atom": {"HSE06": 0.038, "DD-PBE0": 0.038, "r²SCAN": 0.035, "PBEsol": 0.035, "PBEsol on the mesh": 0.038}, "spin_in_its_sphere_in_HSE06": {"s": 0.002, "p": 0.009, "d": 0.004}, "isotropic_a_MHz": {"HSE06": -19.4, "DD-PBE0": -19.0, "r²SCAN": -22.4, "PBEsol": -19.0, "PBEsol on the mesh": -22.3}, "axial_b_MHz": {"HSE06": -3.82, "DD-PBE0": -3.66, "r²SCAN": -3.5, "PBEsol": -3.01, "PBEsol on the mesh": -3.33}, "principal_values_in_HSE06_MHz": [-27.0, -16.3, -14.9], "axis_of_b_in_HSE06": "-0.48 -0.62 0.62"}, {"nucleus": "²⁹Si", "count": 2, "place_Å": "-1.44 -1.27 -1.27", "from_the_nearest_atom_with_the_most_spin_Å": 2.3, "neighbours": "1 Rh at 2.30 Å and 3 Si at 2.37 to 2.38 Å", "spin_on_each_atom": {"HSE06": 0.024, "DD-PBE0": 0.025, "r²SCAN": 0.023, "PBEsol": 0.026, "PBEsol on the mesh": 0.026}, "spin_in_its_sphere_in_HSE06": {"s": -0.002, "p": -0.003, "d": 0.006}, "isotropic_a_MHz": {"HSE06": 15.7, "DD-PBE0": 12.3, "r²SCAN": 13.9, "PBEsol": 7.97, "PBEsol on the mesh": 7.42}, "axial_b_MHz": {"HSE06": -0.66, "DD-PBE0": -0.52, "r²SCAN": -0.66, "PBEsol": -0.39, "PBEsol on the mesh": -0.41}, "principal_values_in_HSE06_MHz": [16.5, 16.1, 14.3], "axis_of_b_in_HSE06": "0.59 0.57 0.57"}, {"nucleus": "²⁹Si", "count": 2, "caution": "Some of these results are doubtful; see the notes after them.", "place_Å": "-0.16 5.47 -5.46", "from_the_nearest_atom_with_the_most_spin_Å": 7.73, "neighbours": "4 Si at 2.35 to 2.36 Å", "spin_on_each_atom": {"HSE06": 0.013, "DD-PBE0": 0.013, "r²SCAN": 0.014, "PBEsol": 0.014, "PBEsol on the mesh": 0.015}, "spin_in_its_sphere_in_HSE06": {"s": 0.001, "p": 0.005, "d": 0.001}, "isotropic_a_MHz": {"HSE06": -6.93, "DD-PBE0": -6.25, "r²SCAN": -8.4, "PBEsol": -4.79, "PBEsol on the mesh": -11.3}, "axial_b_MHz": {"HSE06": -1.7, "DD-PBE0": -1.79, "r²SCAN": -1.83, "PBEsol": -1.92, "PBEsol on the mesh": -1.46}, "principal_values_in_HSE06_MHz": [-10.3, -5.33, -5.13], "axis_of_b_in_HSE06": "0.37 -0.66 0.66", "notes_on_the_results": {"caution": ["Between the one k-point and the mesh, PBEsol differs by over a third in this shell's largest hyperfine coupling, so every method is rough there."]}}, {"nucleus": "²⁹Si", "count": 4, "place_Å": "3.92 -4.08 1.37", "from_the_nearest_atom_with_the_most_spin_Å": 5.82, "neighbours": "4 Si at 2.36 to 2.37 Å", "spin_on_each_atom": {"HSE06": 0.01, "DD-PBE0": 0.01, "r²SCAN": 0.01, "PBEsol": 0.01, "PBEsol on the mesh": 0.01}, "spin_in_its_sphere_in_HSE06": {"s": 0.001, "p": 0.004}, "isotropic_a_MHz": {"PBEsol": -5.84, "PBEsol on the mesh": -10.1}, "axial_b_MHz": {"HSE06": -1.4, "DD-PBE0": -1.47, "r²SCAN": -1.49, "PBEsol": -1.53, "PBEsol on the mesh": -1.25}, "principal_values_in_HSE06_MHz": [-9.74, -5.59, -5.49], "axis_of_b_in_HSE06": "-0.55 0.61 -0.57"}], "agreement_between_methods": {"about": "Each is against HSE06. The overlap is 1 − Σ|s − s′|/Σ(|s| + |s′|) over all atoms, and is 1 where their spins are the same. The counts and the mean are over the shells above that have a principal value of 5 MHz or more in HSE06, and the mean is of the changes' sizes, in the principal value whose axis lies nearest to that of HSE06's largest.", "DD-PBE0": {"overlap_of_the_atoms'_spins": 0.96, "shells_with_the_same_sign_of_a": "8 of 8", "same_strongest_shell": true, "mean_change_in_the_largest_principal_value_percent": 8}, "r²SCAN": {"overlap_of_the_atoms'_spins": 0.96, "shells_with_the_same_sign_of_a": "8 of 8", "same_strongest_shell": true, "mean_change_in_the_largest_principal_value_percent": 11}, "PBEsol": {"overlap_of_the_atoms'_spins": 0.87, "shells_with_the_same_sign_of_a": "8 of 8", "same_strongest_shell": true, "mean_change_in_the_largest_principal_value_percent": 23}}, "host_crystal": {"space_group": "Fd-3m", "primitive_cell_Å": ["0.0000 2.7221 -2.7221", "-2.7221 -2.7221 0.0000", "0.0000 2.7221 2.7221"], "supercell_matrix": [[-3, -6, -3], [-3, 0, 3], [-3, 0, -3]], "nearest_image_Å": 16.3}, "run_times": ["a rough start in PBEsol or PBEsol+U, an HSE06 relaxation, and the couplings in HSE06 and then in the three other methods, and in PBEsol on a mesh, in VASP (216 atoms): 9,118 s on 32 vCPUs (AMD EPYC)."]}